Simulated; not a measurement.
{"formula": "Co2Ta4Se13", "space_group": "C2/m", "property": "plasma frequency and Fermi velocity", "method": {"name": "r²SCAN+rVV10", "program": "The DFT code and BoltzTraP2 26.3.1", "known_error": "In our tests on 28 metals, its plasma frequencies missed the measured ones by 13% in the median and were mostly too high, most of all in the magnets Fe and FeSn, at 1.7 and 2.6 times the measured."}, "caution": "Some of these results are doubtful; see the notes after them.", "values": {"plasma_frequency_eV": null, "rms_fermi_velocity_1e5_m_per_s": null, "resistivity_times_mean_free_path_1e-16_ohm_m2": null}, "structure": {"cell": {"a": 13.161, "b": 3.399, "c": 19.562, "beta": 108.05}, "sites": [["Co", "4i", 0.2328, 0, 0.2859], ["Ta", "4i", 0.2556, 0, 0.5908], ["Ta", "4i", 0.3683, 0, 0.8402], ["Se", "2a", 0, 0, 0], ["Se", "4i", 0.0266, 0, 0.8727], ["Se", "4i", 0.1295, 0, 0.4534], ["Se", "4i", 0.1799, 0, 0.7584], ["Se", "4i", 0.2012, 0, 0.0832], ["Se", "4i", 0.3782, 0, 0.3932], ["Se", "4i", 0.3962, 0, 0.7133]], "relaxed_in": "r²SCAN+rVV10", "starting_structure": "a calculated one from the Open Quantum Materials Database"}, "ground_state": {"method": "r²SCAN+rVV10", "program": "dft", "energy_above_hull_meV_per_atom": 50, "magnetic_order": "none"}, "notes_on_the_results": {"notes": ["The sums over the Fermi surface are at 300 K, without spin–orbit coupling. The plasma frequency is Drude's, unscreened. All electrons are taken to have one mean free path λ, which isn't calculated. Correlations that make electrons heavier are left out. The figures below failed a check, so they are only a guide, and aren't given as values.", "The plasma frequency is 2.32 eV along b, 0.25 at 5° from a and 0.16 at 5° from the normal to the ab plane, with a root mean square of 1.35. The root-mean-square velocity is 4.58 × 10⁵ m/s. On their own k-mesh, these sums have 0.072 states per eV and atom at the Fermi level.", "The resistivity times λ is 47.8 × 10⁻¹⁶ Ω m² along b, 2100 at 7° from a and 4800 at 7° from the normal to the ab plane, with a harmonic mean of 139. A product of over 999 isn't given as a value, since it is only rough, and the k-mesh's noise can make it far too low.", "These figures aren't settled: between the two densest k-meshes that were used, the lowest, the middle and the highest plasma frequency differ by 0.01, 0.02 and 0.28 eV, and their root mean square by 12%.", "A plasma frequency under 0.2 eV may be mostly the k-mesh's noise.", "A check of the slopes at some points suggests that the interpolation makes the plasma frequency about 5% too low.", "The remaining notes are on the crystal's structure and ground state.", "The ground state's bands, in r²SCAN+rVV10, touch or overlap only slightly, and that functional can close a real gap."]}, "run_times": {"this_property": ["r²SCAN+rVV10 single point with band energies, 25 runs (19 atoms, 144 k-points): from 34 s (bands at 62 k-points) to 4.4 min (bands at 601 k-points) on 16 vCPUs (Intel Xeon), summing to 49 min.", "BoltzTraP2, band interpolation and Boltzmann transport, 4 runs (19 atoms, 5 bands): from 2 s (157 irreducible k-points) to 6 s (1,202 irreducible k-points) on 4 vCPUs (Intel Xeon), summing to 15 s.", "BoltzTraP2, band interpolation and Boltzmann transport, 2 runs (19 atoms, 5 bands): 25 s (3,326 irreducible k-points) and 4.6 min (10,558 irreducible k-points) on 32 vCPUs (Intel Xeon).", "Together these used 16 vCPU-hours."]}}